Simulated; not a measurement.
{"formula": "SrPbMnCl6", "space_group": "P-31c", "property": "orbital make-up of the electronic states", "method": {"name": "r²SCAN+U+rVV10 (U = 1.7 eV on Mn), with Löwdin's projections of the states", "program": "our DFT code", "known_error": "In our tests on eleven compounds of Cr to Ni, VASP's U, which acts on other orbitals than our DFT code's, gave the d states 1 to 9 points more of the valence edge, in one made the lowest empty state another band's, and moved the d states' centre up by up to 0.4 eV and the anion's p down by up to 0.6 in the five where those were compared, while another choice of orbitals often changes a share by 10 to 60% of itself."}, "notes": ["Our DFT code projects the states on free atoms' orbitals, made orthogonal by Löwdin's method, and our own script averages over energy, so counts and shares are approximate.", "A shell's centre is the mean energy of the middle 80% of its filled states, over all its element's atoms, and its marks are the means around their 10% and 90% points. Its count includes its share of the bonds, so a formally empty shell has one too.", "Energies are from the valence-band top, and states are counted down to −12 eV, or −17 for Pb 6s, Pb 6p and Cl 3p. A shell may have gaps between its marks, so its centre is a mean and needn't be a level. Weight in a distant band can pull a mark far out, and the centre too.", "The U lowers the filled states of the shell that it acts on and raises the empty ones, so these figures depend on its size.", "The shares of the highest filled and the lowest empty state are means over any states that are degenerate with them. Those within 0.3 eV can differ, since a flatter band nearby can outweigh that state.", "The rest of the states lies in shells that aren't named, such as most elements' outer s, or in no orbital, as between the atoms. Most metals' empty p shells aren't projected on, so their neighbours' counts and shares take in part of that weight.", "The empty d shell of Sr is projected on for the shares, and not for the counts.", "The d shell of Sr is wide enough to take in part of the neighbours' states, so its weight in the filled states can be too high.", "These states are calculated without spin–orbit coupling, which would split Pb 6p.", "The remaining notes are on the crystal's structure and ground state.", "In our tests on five chlorides and bromides, the gap in r²SCAN with a U was up to 1.5 eV too narrow.", "With spin–orbit coupling a gap in r²SCAN+U+rVV10 is usually too narrow, so it needn't be nearer the real one than the gap without.", "r²SCAN+U+rVV10 can choose the wrong magnetic order, or give one to a crystal that really has none."], "values": {"filled_shells": {"Pb 6s": {"electrons_per_atom": 2.0, "centre_eV": -6.2, "lower_mark_eV": -7.7, "upper_mark_eV": -0.9}, "Pb 6p": {"electrons_per_atom": 1.2, "centre_eV": null, "lower_mark_eV": null, "upper_mark_eV": -1.9}, "Mn 3d": {"electrons_per_atom": 5.2, "centre_eV": -2.76, "lower_mark_eV": -3.9, "upper_mark_eV": -0.6}, "Cl 3p": {"electrons_per_atom": 5.6, "centre_eV": -2.11, "lower_mark_eV": -3.6, "upper_mark_eV": -1.0}}, "shares_within_0.3_eV_of_the_valence_band_top_percent": {"Cl 3p": 63, "Mn 3d": 27, "Pb 6s": 6, "Pb 6p": 1, "Sr 4d": 1, "the rest": 2}, "shares_within_0.3_eV_of_the_conduction_band_bottom_percent": {"Pb 6p": 50, "Mn 3d": 25, "Cl 3p": 6, "Sr 4d": 4, "the rest": 15}, "shares_of_the_highest_filled_state_percent": {"Cl 3p": 63, "Mn 3d": 26, "Pb 6s": 8, "Pb 6p": 1, "Sr 4d": 1, "the rest": 1}, "shares_of_the_lowest_empty_state_percent": {"Pb 6p": 51, "Mn 3d": 19, "Sr 4d": 4, "Cl 3p": 4, "the rest": 22}}, "structure": {"cell": {"a": 6.98, "c": 12.044}, "sites": [["Sr", "2c", "1/3", "2/3", 0.25], ["Pb", "2b", 0, 0, 0], ["Mn", "2d", "2/3", "1/3", 0.25], ["Cl", "12i", 0.0364, 0.368, 0.628]], "relaxed_in": "r²SCAN+U+rVV10 (U = 1.7 eV on Mn)", "starting_structure": "a calculated one from the Alexandria database"}, "ground_state": {"method": "r²SCAN+U+rVV10", "program": "our DFT code", "energy_above_hull_meV_per_atom": 62, "magnetic_order": "antiferromagnetic"}, "notes_on_the_results": {"notes": ["Part of Pb 6p lies far down, among the s bands, which pull its lower mark down to −14.3 eV, and can pull its centre too, which comes out at −4.84 eV, so neither is given as a value."]}, "run_times": {"this_property": ["Our DFT code, r²SCAN+U+rVV10 single point with density of states, 2 runs (18 atoms, 48 k-points, 405-point k-mesh for the density of states, spin-polarised): 81 s to 2.1 min each on 16 vCPUs.", "Of these, the runs added for the analysis of the shells (methods run: r²SCAN+U+rVV10) used 34 vCPU-minutes.", "Of these, the runs added for the analysis of the band edges (methods run: r²SCAN+U+rVV10) used 22 vCPU-minutes.", "A calculation may also rest on runs that weren't added for it."]}}